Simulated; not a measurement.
{"step": "C6H6* → cyclo[CCHCHCHCHCH]* + H*", "abbreviations": {"C6H6": "benzene, C6H6"}, "face": "Mo₃Si(110)", "about": "Part of a network of reactions for the thermal atomic layer deposition of Mo3Si on itself. The slab was cut from the crystal at rev-vdW-DF2's lattice (a = 4.891 Å), and is 6.7 Å thick, with its lowest 44% of atoms held and Si outermost. In rev-vdW-DF2 it had the lowest surface energy of 15 endings of 5 low-index faces that aren't polar, each in its smallest cell, at chemical potentials midway between those of the film's equilibria with its two neighbouring solids. In rev-vdW-DF2's tests of this slab with Cl, CO and an adatom, a finer k-mesh than the energies' moved an energy of adsorption by up to 0.008 eV (0.5%), a wider cell (where the site was the same) by 0.005 eV (0.3%), and more held layers by 0.05 eV (3.1%), where the percentages are of those energies' mean size.", "method": "Plane-wave PAW DFT in our DFT code. rev-vdW-DF2 made the structures and vibrations, from starts that learned potentials proposed, and r²SCAN+rVV10, optB88-vdW and RPBE are single points on those structures. optB88-vdW is close kin to rev-vdW-DF2, so their agreement shows little, and RPBE has no dispersion, so it binds large fragments too weakly. A star marks what is adsorbed. Each fragment is alone in its cell on a clean face, where a film that grows is crowded and rough. Energies are electronic, with no zero-point energy unless they say so. The slab is Mo48Si24, with its lowest 32 atoms held, in a cell of 1.35 nm² by 25 Å, with a dipole correction. Its k-mesh is 2×2 shifted for structures and 3×3 shifted for energies, which are extrapolated from a Gaussian smearing of 0.2 eV. Each energy had a search for lower electronic states. rev-vdW-DF2's also tested for a magnet, and the other methods have spin only where it found one. Wavenumbers are with the slab held still, so by the reduced mass the stretch of a bond to one of its atoms is too low, by up to about half where that atom is much the lighter. Reactants and products are each at their lowest found, and apart, from runs that aren't among those timed here. Free molecules and solids were relaxed in rev-vdW-DF2 too, in cells and meshes of their own, and each method has one cutoff for them and the slab. Atoms count as bonded within 1.22 times the sum of their covalent radii plus 0.1 Å, and hollows of different stacking aren't told apart.", "search": "The learned potential PET-MAD began 18 scans and 40 guesses with the bonds half made, and refined the lowest, which it also tried at 24 other places. Another learned potential climbed from 32 copies of the lowest tops. DFT tried 4 of the lowest paths, and a lower one may exist. Moves between sites and conformers are taken to be faster than the step. One calculator jumped between all these structures, which is the likely cause of any warning on its trajectory's energy.", "known_errors": ["Against 15 barriers of small molecules on Ru, Rh, Ir and NiAl, derived from measurements (three are those of functionals that match molecular beams, one of them RPBE), the mean absolute error was 0.41 eV (46% of the mean size) in rev-vdW-DF2, 0.50 (55%) in r²SCAN+rVV10, 0.35 (39%) in optB88-vdW and 0.16 (18%) in RPBE. On average rev-vdW-DF2 put the 7 from the gas 0.56 eV (77%) too low, the 5 splittings on the surface 0.29 eV (31%) too low and the 3 recombinations 0.28 eV (22%) too high. In rev-vdW-DF2, 29 differences between them of over 0.2 eV (0.87 on average) were 58% off, and 86% had the right sign. So rev-vdW-DF2 missed our pass mark (0.2 eV and 25%, with differences under 50% off and 85% right in sign). RPBE met it. Trends between faces are barely tested. No measured case had a halogen, a precursor or a large ligand, or was on Mo or a silicide.", "A random 162 steps were searched again on PET-MAD alone, about three times as hard and from another seed. In rev-vdW-DF2 its top was over 0.1 eV lower (about 14% of a typical barrier) in 24, and that much higher in 11. Only 10 of the lower ones were converged saddles that lead to the products, and those were at most 0.5 eV lower.", "As a test of the program alone, VASP made r²SCAN+rVV10 single points on the same structures for 1099 steps of smaller fragments without spin. Its barriers differed from our DFT code's by a mean 0.004 eV (0.6% of their mean size), and by at most 0.03."], "outcome": "The top is a saddle that was converged on DFT's forces, with a negative curvature along its mode. DFT relaxations from its two sides gave the structures before and after it. Those could stop at 0.05 eV/Å, so either may be a shelf and no true minimum.", "top_above_the_reactants_eV": {"rev-vdW-DF2": 1.01, "r²SCAN+rVV10": 1.11, "optB88-vdW": 1.09, "RPBE": 1.06, "range": "0.10 eV, 9% of their mean size (0.10 eV without RPBE)"}, "top_above_the_free_molecule_eV": {"rev-vdW-DF2": 0.49, "r²SCAN+rVV10": 0.53, "optB88-vdW": 0.48, "RPBE": 1.31, "range": "0.83 eV, 118% of their mean size (0.05 eV without RPBE)", "signs": "agree"}, "reaction_energy_eV": {"rev-vdW-DF2": 0.2, "r²SCAN+rVV10": 0.2, "optB88-vdW": 0.38, "RPBE": 0.76, "range": "0.56 eV, 145% of their mean size (0.18 eV without RPBE)", "signs": "agree"}, "rates": {"about": "By transition-state theory, at kT/h over the highest in free energy of the top and the two sides, with no tunnelling, diffusion or count of equivalent paths. Where two fragments meet, a constant is per site, and is to be multiplied by both coverages. The adsorbate's atoms vibrate harmonically on a rigid slab, with imaginary modes and those under 50 cm⁻¹ raised to that, which understates the entropy of what is loosely bound.", "°C": [200, 300, 400], "forward": {"rev-vdW-DF2_zero_point_change_to_the_top_eV": -0.17, "rev-vdW-DF2_prefactor_over_the_top_at_300_°C_per_s": "8.8e+11", "log10_rate_constant_per_s": {"rev-vdW-DF2": [3.0, 4.6, 5.7], "r²SCAN+rVV10": [1.9, 3.7, 5.0], "optB88-vdW": [2.1, 3.8, 5.1], "RPBE": [2.4, 4.1, 5.3], "range": [1.1, 0.9, 0.7], "range_without_RPBE": [1.1, 0.9, 0.7]}}, "backward": {"rev-vdW-DF2_zero_point_change_to_the_top_eV": -0.03, "rev-vdW-DF2_prefactor_over_the_top_at_300_°C_per_s": "3.9e+13", "log10_rate_constant_per_s": {"rev-vdW-DF2": [5.2, 6.7, 7.8], "r²SCAN+rVV10": [4.2, 5.9, 7.1], "optB88-vdW": [6.2, 7.6, 8.5], "RPBE": [10.6, 11.2, 11.6], "range": [6.4, 5.3, 4.5], "range_without_RPBE": [2.0, 1.7, 1.4]}}, "from_the_gas": {"about": "Of an ideal gas that is trapped at every collision, and then either leaves or takes this step, on 15 sites a nm².", "collisions_per_site_and_s_at_10_Pa": [9100.0, 8300.0, 7700.0], "log10_chance_per_collision": {"rev-vdW-DF2": [-7.2, -6.4, -5.8], "r²SCAN+rVV10": [-7.7, -6.8, -6.1], "optB88-vdW": [-7.1, -6.3, -5.7], "RPBE": [-16.0, -13.7, -12.0], "range": [8.9, 7.4, 6.3], "range_without_RPBE": [0.6, 0.5, 0.4]}}}, "in_rev-vdW-DF2": {"apart": {"C6H6*": "no bond to the slab", "cyclo[CCHCHCHCHCH]*": "C to 1 Mo and 1 Si; C to 1 Mo (×2)", "H*": "H to 3 Mo"}, "along_the_path": {"before": {"eV_against_the_top_on_the_structures_mesh": -1.0, "parting_C11–H12_Å": 1.09, "bonded": "no bond to the slab"}, "top": {"eV_against_the_top_on_the_structures_mesh": 0.0, "parting_C11–H12_Å": 1.73, "bonded": "C to 1 Mo; H to 1 Mo and 1 Si"}, "after": {"eV_against_the_top_on_the_structures_mesh": -0.47, "parting_C11–H12_Å": 2.78, "bonded": "C to 1 Mo and 1 Si; H to 1 Mo and 1 Si"}}, "at_the_top": {"bonds_to_the_slab_Å": {"C11–Mo(s)": [2.3], "H12–Si(s)": [1.72], "H12–Mo(s)": [1.84]}, "own_bonds_Å": {"C1–C3": 1.4, "C3–C5": 1.4, "C5–C7": 1.39, "C7–C9": 1.4, "C1–C11": 1.41, "C9–C11": 1.41}, "bader_charge_e": -0.69, "bader_charges_e": {"C1": -0.02, "C3": -0.02, "C5": -0.02, "C7": -0.02, "C9": -0.04, "C11": -0.29}, "work_function_eV": {"clean": 4.7, "with_it": 4.56}, "d_band_centre_of_the_bonded_atoms_when_clean_eV": -0.28, "largest_move_of_a_slab_atom_Å": 0.26, "wavenumbers_cm-1": "198i 40 42 61 161 193 371 382 517 603 612 645 681 738 811 882 944 966 977 987 1039 1068 1148 1175 1275 1315 1374 1410 1444 1547 1555 3037 3050 3073 3080 3099", "structure_Å": "C1 0.00 0.00 2.81; H2 -0.81 -0.64 2.46; C3 0.34 -0.05 4.17; H4 -0.21 -0.73 4.83; C5 1.35 0.76 4.68; H6 1.62 0.72 5.73; C7 2.01 1.64 3.81; H8 2.80 2.29 4.19; C9 1.67 1.69 2.46; H10 2.20 2.39 1.82; C11 0.67 0.85 1.91; H12 -0.42 1.86 1.03; Mo(s) 0.32 0.90 -0.36; Si(s) -1.38 2.83 -0.02"}}, "notes": ["In RPBE the reactant lies above the free molecule at this structure, so that method's rates here mean little.", "No barrier was sought between the gas and its adsorbed state."], "run_times": ["a search for a fragment's poses with the learned potential PET-MAD (84 atoms): 560 s on 16 vCPUs (AMD EPYC).", "a search for a step's saddles with the learned potential PET-MAD (84 atoms): 1,783 s on 16 vCPUs (AMD EPYC).", "rev-vdW-DF2 search for a saddle and its ends in our DFT code, with the learned potential PET-MAD choosing the steps, 2 runs (84 atoms): 1,270 to 1,288 s each on 16 vCPUs (AMD EPYC, Intel Xeon).", "rev-vdW-DF2 relaxation of a slab in our DFT code (72 atoms): 31 s on 16 vCPUs (AMD EPYC).", "rev-vdW-DF2 single point on a slab in our DFT code, with a search for lower electronic states, 3 runs (72 to 84 atoms): 15 to 446 s each on 16 vCPUs (AMD EPYC, Intel Xeon).", "r²SCAN+rVV10 single point on a slab in our DFT code, with a search for lower electronic states, 2 runs (72 to 84 atoms): 108 to 249 s each on 16 vCPUs (AMD EPYC, Intel Xeon).", "optB88-vdW single point on a slab in our DFT code, with a search for lower electronic states, 2 runs (72 to 84 atoms): 43 to 55 s each on 16 vCPUs (AMD EPYC).", "RPBE single point on a slab in our DFT code, with a search for lower electronic states, 2 runs (72 to 84 atoms): 35 to 81 s each on 16 vCPUs (AMD EPYC, Intel Xeon).", "searches for saddles and their ends with a learned potential, and not DFT (84 atoms): 8 s on one shared H100.", "rev-vdW-DF2 force constants of an adsorbate by finite differences in our DFT code, 2 runs (84 atoms): 534 to 696 s each on 16 vCPUs (AMD EPYC, Intel Xeon)."]}